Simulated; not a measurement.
{"formula": "CsMoO3(IO3)", "space_group": "Pna2_1", "property": "Raman spectrum", "method": {"name": "harmonic modes at Γ, from force constants, Born charges and Raman tensors by perturbation theory in r²SCAN, with Placzek's formula for a powder's areas at 532 nm and 300 K, off resonance", "program": "The DFT code, with our own scripts for the modes, their symmetries and their areas", "known_error": "In our tests on 40 insulators, half of 110 measured Raman lines were met within 1.4%, and nine in ten within 7%; the line of largest area was the one that is measured strongest in 8 of 10 crystals (whose spectra we took from memory), and no efficiency was set against a measured one."}, "notes": ["Strongest means of largest area. Widths aren't calculated, and a narrow line may stand taller.", "Only a few kinds of bond are examined in naming a mode's motion, so it may also stretch others.", "Polar modes are given at their transverse frequencies, with only the Raman area that is scattered within about 15 cm⁻¹ of those. Their longitudinal and oblique waves scatter at other frequencies, and are left out of the lines, the total and the shares.", "Stability away from Γ wasn't calculated.", "The values leave out spin–orbit coupling.", "The remaining notes are on the crystal's structure and ground state.", "The gap in r²SCAN is typically 20 to 30% too narrow, by our tests."], "caution": "Some of these results are doubtful; see the notes after them.", "values": {"lines_allowed_by_symmetry": 105, "strongest_line_cm-1": 945, "strongest_line_percent_of_area": 10, "strongest_line_efficiency_1e-9_per_cm_per_sr": 520, "total_efficiency_1e-9_per_cm_per_sr": 5300, "lines": [{"frequency_cm-1": 34, "symmetry": "A1", "area_percent_of_strongest": null, "kinetic_energy_and_motion": "Cs 60%, I 19%, O 18%"}, {"frequency_cm-1": 34, "symmetry": "A2", "area_percent_of_strongest": null, "kinetic_energy_and_motion": "Cs 75%"}, {"frequency_cm-1": 45, "symmetry": "B2", "area_percent_of_strongest": null, "kinetic_energy_and_motion": "Cs 72%"}, {"frequency_cm-1": 51, "symmetry": "A2", "area_percent_of_strongest": "<1", "kinetic_energy_and_motion": "Cs 74%"}, {"frequency_cm-1": 53, "symmetry": "B1", "area_percent_of_strongest": "<1", "kinetic_energy_and_motion": "Cs 88%"}, {"frequency_cm-1": 55, "symmetry": "A2", "area_percent_of_strongest": 2, "kinetic_energy_and_motion": "Cs 38%, Mo 37%, O 20%"}, {"frequency_cm-1": 55, "symmetry": "A1", "area_percent_of_strongest": "<1", "kinetic_energy_and_motion": "Cs 68%, I 21%"}, {"frequency_cm-1": 55, "symmetry": "B2", "area_percent_of_strongest": 1, "kinetic_energy_and_motion": "Cs 92%"}, {"frequency_cm-1": 57, "symmetry": "B1", "area_percent_of_strongest": 2, "kinetic_energy_and_motion": "Cs 69%, I 18%"}, {"frequency_cm-1": 58, "symmetry": "A2", "area_percent_of_strongest": 9, "kinetic_energy_and_motion": "Cs 53%, O 18%"}, {"frequency_cm-1": 59, "symmetry": "A1", "area_percent_of_strongest": 6, "kinetic_energy_and_motion": "Cs 68%, I 15%"}, {"frequency_cm-1": 63, "symmetry": "B1", "area_percent_of_strongest": 5, "kinetic_energy_and_motion": "Cs 72%"}, {"frequency_cm-1": 67, "symmetry": "A1", "area_percent_of_strongest": 9, "kinetic_energy_and_motion": "Cs 42%, I 32%, O 16%"}, {"frequency_cm-1": 70, "symmetry": "B2", "area_percent_of_strongest": 5, "kinetic_energy_and_motion": "Cs 68%"}, {"frequency_cm-1": 76, "symmetry": "B1", "area_percent_of_strongest": 5, "kinetic_energy_and_motion": "Mo 28%, I 25%, Cs 24%"}, {"frequency_cm-1": 77, "symmetry": "B2", "area_percent_of_strongest": "<1", "kinetic_energy_and_motion": "O 32%, Mo 31%, I 19%"}, {"frequency_cm-1": 79, "symmetry": "A1", "area_percent_of_strongest": 16, "kinetic_energy_and_motion": "O 36%, Mo 30%, I 25%"}, {"frequency_cm-1": 82, "symmetry": "A2", "area_percent_of_strongest": 5, "kinetic_energy_and_motion": "I 32%, Cs 30%, O 27%"}, {"frequency_cm-1": 92, "symmetry": "B1", "area_percent_of_strongest": "<1", "kinetic_energy_and_motion": "I 55%, O 30%"}, {"frequency_cm-1": 96, "symmetry": "A2", "area_percent_of_strongest": 6, "kinetic_energy_and_motion": "O 68%, Mo 22%"}, {"frequency_cm-1": 98, "symmetry": "A1", "area_percent_of_strongest": 16, "kinetic_energy_and_motion": "I 43%, O 31%, Cs 17%"}, {"frequency_cm-1": 99, "symmetry": "A2", "area_percent_of_strongest": "<1", "kinetic_energy_and_motion": "I 53%, O 24%, Cs 17%"}, {"frequency_cm-1": 101, "symmetry": "B2", "area_percent_of_strongest": 3, "kinetic_energy_and_motion": "O 36%, I 36%"}, {"frequency_cm-1": 103, "symmetry": "B1", "area_percent_of_strongest": 2, "kinetic_energy_and_motion": "O 55%, Mo 33%"}, {"frequency_cm-1": 116, "symmetry": "A1", "area_percent_of_strongest": 25, "kinetic_energy_and_motion": "O 53%, Mo 34%"}, {"frequency_cm-1": 120, "symmetry": "B2", "area_percent_of_strongest": 3, "kinetic_energy_and_motion": "O 46%, I 38%"}, {"frequency_cm-1": 125, "symmetry": "B1", "area_percent_of_strongest": 3, "kinetic_energy_and_motion": "I 46%, O 33%, Mo 18%"}, {"frequency_cm-1": 126, "symmetry": "A1", "area_percent_of_strongest": 22, "kinetic_energy_and_motion": "O 58%, Mo 37%"}, {"frequency_cm-1": 133, "symmetry": "A2", "area_percent_of_strongest": "<1", "kinetic_energy_and_motion": "O 61%, Mo 26%"}, {"frequency_cm-1": 142, "symmetry": "B2", "area_percent_of_strongest": 3, "kinetic_energy_and_motion": "O 55%, I 40%"}, {"frequency_cm-1": 143, "symmetry": "A2", "area_percent_of_strongest": "<1", "kinetic_energy_and_motion": "O 59%, I 26%"}, {"frequency_cm-1": 145, "symmetry": "B1", "area_percent_of_strongest": "<1", "kinetic_energy_and_motion": "O 62%, Mo 19%, I 16%"}, {"frequency_cm-1": 151, "symmetry": "A2", "area_percent_of_strongest": "<1", "kinetic_energy_and_motion": "O 73%, I 26%"}, {"frequency_cm-1": 151, "symmetry": "B2", "area_percent_of_strongest": "<1", "kinetic_energy_and_motion": "O 90%"}, {"frequency_cm-1": 154, "symmetry": "A1", "area_percent_of_strongest": 25, "kinetic_energy_and_motion": "O 73%, I 16%"}, {"frequency_cm-1": 159, "symmetry": "A2", "area_percent_of_strongest": "<1", "kinetic_energy_and_motion": "O 52%, I 45%"}, {"frequency_cm-1": 160, "symmetry": "A1", "area_percent_of_strongest": 17, "kinetic_energy_and_motion": "O 91%"}, {"frequency_cm-1": 168, "symmetry": "B2", "area_percent_of_strongest": 14, "kinetic_energy_and_motion": "I 49%, O 42%"}, {"frequency_cm-1": 172, "symmetry": "B1", "area_percent_of_strongest": "<1", "kinetic_energy_and_motion": "O 91%"}, {"frequency_cm-1": 188, "symmetry": "A2", "area_percent_of_strongest": 3, "kinetic_energy_and_motion": "O 60%, Mo 31%"}, {"frequency_cm-1": 188, "symmetry": "B2", "area_percent_of_strongest": 7, "kinetic_energy_and_motion": "O 87%"}, {"frequency_cm-1": 191, "symmetry": "A1", "area_percent_of_strongest": 44, "kinetic_energy_and_motion": "O 77%, Mo 18%"}, {"frequency_cm-1": 191, "symmetry": "A1", "area_percent_of_strongest": 34, "kinetic_energy_and_motion": "O 71%, Mo 24%"}, {"frequency_cm-1": 193, "symmetry": "B1", "area_percent_of_strongest": 21, "kinetic_energy_and_motion": "O 90%"}, {"frequency_cm-1": 200, "symmetry": "A2", "area_percent_of_strongest": 2, "kinetic_energy_and_motion": "O 80%, Mo 17%"}, {"frequency_cm-1": 201, "symmetry": "B1", "area_percent_of_strongest": 6, "kinetic_energy_and_motion": "O 78%, Mo 20%"}, {"frequency_cm-1": 214, "symmetry": "A1", "area_percent_of_strongest": 29, "kinetic_energy_and_motion": "O 63%, Mo 31%"}, {"frequency_cm-1": 219, "symmetry": "A2", "area_percent_of_strongest": "<1", "kinetic_energy_and_motion": "O 66%, Mo 33%"}, {"frequency_cm-1": 228, "symmetry": "B2", "area_percent_of_strongest": 11, "kinetic_energy_and_motion": "O 78%, Mo 21%"}, {"frequency_cm-1": 231, "symmetry": "B2", "area_percent_of_strongest": 5, "kinetic_energy_and_motion": "O 83%"}, {"frequency_cm-1": 233, "symmetry": "A1", "area_percent_of_strongest": 4, "kinetic_energy_and_motion": "O 87%"}, {"frequency_cm-1": 247, "symmetry": "B1", "area_percent_of_strongest": 7, "kinetic_energy_and_motion": "O 88%"}, {"frequency_cm-1": 250, "symmetry": "A2", "area_percent_of_strongest": "<1", "kinetic_energy_and_motion": "O 76%, Mo 17%"}, {"frequency_cm-1": 256, "symmetry": "B1", "area_percent_of_strongest": 15, "kinetic_energy_and_motion": "O 89%"}, {"frequency_cm-1": 257, "symmetry": "B2", "area_percent_of_strongest": 5, "kinetic_energy_and_motion": "O 91%"}, {"frequency_cm-1": 289, "symmetry": "B2", "area_percent_of_strongest": 4, "kinetic_energy_and_motion": "O 91%"}, {"frequency_cm-1": 299, "symmetry": "B1", "area_percent_of_strongest": 4, "kinetic_energy_and_motion": "O 91%"}, {"frequency_cm-1": 311, "symmetry": "A1", "area_percent_of_strongest": 14, "kinetic_energy_and_motion": "O 86%"}, {"frequency_cm-1": 312, "symmetry": "B1", "area_percent_of_strongest": 3, "kinetic_energy_and_motion": "O 90%"}, {"frequency_cm-1": 318, "symmetry": "A1", "area_percent_of_strongest": 32, "kinetic_energy_and_motion": "O 88%"}, {"frequency_cm-1": 319, "symmetry": "B2", "area_percent_of_strongest": 13, "kinetic_energy_and_motion": "O 94%"}, {"frequency_cm-1": 323, "symmetry": "A2", "area_percent_of_strongest": 5, "kinetic_energy_and_motion": "O 95%"}, {"frequency_cm-1": 326, "symmetry": "B1", "area_percent_of_strongest": 12, "kinetic_energy_and_motion": "O 86%"}, {"frequency_cm-1": 340, "symmetry": "B2", "area_percent_of_strongest": 7, "kinetic_energy_and_motion": "O 80%, Mo 19%"}, {"frequency_cm-1": 346, "symmetry": "A2", "area_percent_of_strongest": "<1", "kinetic_energy_and_motion": "O 88%"}, {"frequency_cm-1": 350, "symmetry": "A1", "area_percent_of_strongest": 18, "kinetic_energy_and_motion": "O 94%"}, {"frequency_cm-1": 362, "symmetry": "B1", "area_percent_of_strongest": 3, "kinetic_energy_and_motion": "O 91%"}, {"frequency_cm-1": 369, "symmetry": "A2", "area_percent_of_strongest": "<1", "kinetic_energy_and_motion": "O 91%"}, {"frequency_cm-1": 373, "symmetry": "B2", "area_percent_of_strongest": 3, "kinetic_energy_and_motion": "O 90%"}, {"frequency_cm-1": 374, "symmetry": "A2", "area_percent_of_strongest": "<1", "kinetic_energy_and_motion": "O 96%"}, {"frequency_cm-1": 378, "symmetry": "B1", "area_percent_of_strongest": "<1", "kinetic_energy_and_motion": "O 86%"}, {"frequency_cm-1": 379, "symmetry": "A1", "area_percent_of_strongest": 5, "kinetic_energy_and_motion": "O 89%"}, {"frequency_cm-1": 380, "symmetry": "B2", "area_percent_of_strongest": 2, "kinetic_energy_and_motion": "O 87%"}, {"frequency_cm-1": 393, "symmetry": "A2", "area_percent_of_strongest": 5, "kinetic_energy_and_motion": "O 88%"}, {"frequency_cm-1": 394, "symmetry": "A1", "area_percent_of_strongest": 2, "kinetic_energy_and_motion": "O 96%"}, {"frequency_cm-1": 415, "symmetry": "B2", "area_percent_of_strongest": 4, "kinetic_energy_and_motion": "O 73%, Mo 21%"}, {"frequency_cm-1": 416, "symmetry": "B1", "area_percent_of_strongest": 2, "kinetic_energy_and_motion": "O 62%, Mo 33%"}, {"frequency_cm-1": 429, "symmetry": "A2", "area_percent_of_strongest": 2, "kinetic_energy_and_motion": "O 92%"}, {"frequency_cm-1": 431, "symmetry": "B2", "area_percent_of_strongest": 8, "kinetic_energy_and_motion": "O 64%, Mo 33%"}, {"frequency_cm-1": 435, "symmetry": "B1", "area_percent_of_strongest": 1, "kinetic_energy_and_motion": "O 77%, Mo 21%"}, {"frequency_cm-1": 440, "symmetry": "A1", "area_percent_of_strongest": 5, "kinetic_energy_and_motion": "O 89%"}, {"frequency_cm-1": 597, "symmetry": "A1", "area_percent_of_strongest": 70, "kinetic_energy_and_motion": "O 97%; stretches Mo–O"}, {"frequency_cm-1": 597, "symmetry": "A2", "area_percent_of_strongest": 4, "kinetic_energy_and_motion": "O 97%; stretches Mo–O"}, {"frequency_cm-1": 688, "symmetry": "B1", "area_percent_of_strongest": 7, "kinetic_energy_and_motion": "O 90%; stretches I–O"}, {"frequency_cm-1": 692, "symmetry": "A1", "area_percent_of_strongest": 13, "kinetic_energy_and_motion": "O 89%; stretches I–O"}, {"frequency_cm-1": 695, "symmetry": "B2", "area_percent_of_strongest": 10, "kinetic_energy_and_motion": "O 90%; stretches I–O"}, {"frequency_cm-1": 711, "symmetry": "A2", "area_percent_of_strongest": 18, "kinetic_energy_and_motion": "O 90%; stretches I–O"}, {"frequency_cm-1": 717, "symmetry": "B1", "area_percent_of_strongest": 12, "kinetic_energy_and_motion": "O 89%; stretches I–O"}, {"frequency_cm-1": 717, "symmetry": "A1", "area_percent_of_strongest": 44, "kinetic_energy_and_motion": "O 89%; stretches I–O"}, {"frequency_cm-1": 750, "symmetry": "B2", "area_percent_of_strongest": 13, "kinetic_energy_and_motion": "O 88%; stretches I–O"}, {"frequency_cm-1": 770, "symmetry": "A1", "area_percent_of_strongest": 79, "kinetic_energy_and_motion": "O 92%; stretches I–O"}, {"frequency_cm-1": 773, "symmetry": "A2", "area_percent_of_strongest": 16, "kinetic_energy_and_motion": "O 88%; stretches I–O"}, {"frequency_cm-1": 774, "symmetry": "B1", "area_percent_of_strongest": 20, "kinetic_energy_and_motion": "O 90%; stretches I–O"}, {"frequency_cm-1": 791, "symmetry": "B2", "area_percent_of_strongest": 11, "kinetic_energy_and_motion": "O 89%; stretches Mo–O and I–O"}, {"frequency_cm-1": 802, "symmetry": "A2", "area_percent_of_strongest": 2, "kinetic_energy_and_motion": "O 90%; stretches I–O"}, {"frequency_cm-1": 811, "symmetry": "B2", "area_percent_of_strongest": 4, "kinetic_energy_and_motion": "O 90%; stretches Mo–O and I–O"}, {"frequency_cm-1": 833, "symmetry": "B1", "area_percent_of_strongest": 1, "kinetic_energy_and_motion": "O 89%; stretches Mo–O"}, {"frequency_cm-1": 867, "symmetry": "A1", "area_percent_of_strongest": 8, "kinetic_energy_and_motion": "O 82%, Mo 17%; stretches Mo–O"}, {"frequency_cm-1": 882, "symmetry": "B1", "area_percent_of_strongest": 1, "kinetic_energy_and_motion": "O 83%, Mo 17%; stretches Mo–O"}, {"frequency_cm-1": 894, "symmetry": "A2", "area_percent_of_strongest": 18, "kinetic_energy_and_motion": "O 84%, Mo 16%; stretches Mo–O"}, {"frequency_cm-1": 907, "symmetry": "B2", "area_percent_of_strongest": 4, "kinetic_energy_and_motion": "O 82%, Mo 18%; stretches Mo–O"}, {"frequency_cm-1": 941, "symmetry": "A2", "area_percent_of_strongest": "<1", "kinetic_energy_and_motion": "O 91%; stretches Mo–O"}, {"frequency_cm-1": 945, "symmetry": "A1", "area_percent_of_strongest": 100, "kinetic_energy_and_motion": "O 91%; stretches Mo–O"}, {"frequency_cm-1": 958, "symmetry": "B2", "area_percent_of_strongest": 2, "kinetic_energy_and_motion": "O 94%; stretches Mo–O"}, {"frequency_cm-1": 969, "symmetry": "B1", "area_percent_of_strongest": "<1", "kinetic_energy_and_motion": "O 93%; stretches Mo–O"}], "optical_modes_by_where_symmetry_allows_them": {"Raman": "27A2", "Raman and infrared": "26A1 + 26B1 + 26B2"}, "mean_electronic_permittivity": 3.78}, "structure": {"cell": {"a": 7.926, "b": 10.492, "c": 7.44}, "sites": [["Cs", "4a", 0.0151, 0.1225, 0], ["Mo", "4a", 0.0063, 0.4718, 0.2302], ["I", "4a", 0.2255, 0.7393, 0.0571], ["O", "4a", 0.0569, 0.51, 0.9683], ["O", "4a", 0.0727, 0.1582, 0.5457], ["O", "4a", 0.1385, 0.6425, 0.671], ["O", "4a", 0.1399, 0.6546, 0.2544], ["O", "4a", 0.1896, 0.3862, 0.2619], ["O", "4a", 0.2165, 0.3835, 0.6767]], "relaxed_in": "r²SCAN", "starting_structure": "a measured one from the Crystallography Open Database"}, "ground_state": {"method": "r²SCAN", "program": "dft", "energy_above_hull_meV_per_atom": 0, "magnetic_order": "none"}, "notes_on_the_results": {"notes": ["Its lines under 50 cm⁻¹ aren't counted among the strongest, in the shares or in the efficiencies. They lie close to the laser's own line, and their areas go nearly as the inverse square of an unsure frequency. As calculated, and in percent of the strongest line above 50 cm⁻¹, those areas are 3 at 34, 7 at 34 and under 1 at 45 cm⁻¹.", "The line at 770 cm⁻¹ is 79% as strong as the strongest, so the calculation's error could make them change places.", "In the vibration at 945 cm⁻¹, with the largest move of an atom taken as 0.1 Å, the first-order changes of length include −0.01 to +0.11 Å for Mo–O (1.72 to 2.03 Å long, and changing most at 1.72), −0.02 to 0.00 Å for I–O (1.81 to 1.85 Å long, and changing most at 1.85) and −0.07 to 0.00 Å for Cs–O (3.03 to 3.54 Å long, and changing most at 3.03).", "For the three strongest lines above 50 cm⁻¹, the sites with at least 15% of the kinetic energy are: O3 (56%) and O5 (31%) in the A1 line at 945 cm⁻¹; O6 (69%) in the A1 line at 770 cm⁻¹; O1 (87%) in the A1 line at 597 cm⁻¹. An element's sites are numbered in the structure's order.", "With a least direct gap of only 2.86 eV in r²SCAN, the Raman strengths are rough, and in our test a gap of 1.2 eV gave ZnO the wrong strongest line. They grow fast as a gap narrows, so any error in the gap shows in them, and a laser of 2.33 eV that is near the real gap, or above it, gives other strengths, by resonance."]}, "run_times": {"this_property": ["r²SCAN DFPT Γ-point phonons, permittivity and Born charges with their ground state (36 atoms, 24 k-points, further k-points of its own for the field's response): 6.5 min on 16 vCPUs (Intel Xeon).", "r²SCAN DFPT Raman tensors and χ⁽²⁾ with their ground state (36 atoms, 3×3×3 k-mesh, further k-points of its own for the field's response): 11 min on 16 vCPUs (Intel Xeon).", "Together these used 4.6 vCPU-hours."]}}